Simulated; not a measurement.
{"formula": "CsAgHfTe3", "space_group": "P2_1/m", "property": "point defect", "of": {"defect": "Ag on Cs's site"}, "method": {"name": "r²SCAN+rVV10 supercell at one k-point, searched from several starting structures in PBEsol, corrected for its size, and set against HSE06's band edges", "program": "VASP 6.6.1, with our DFT code for the band edges and the permittivity, and pydefect 0.10.1 for the correction"}, "notes": ["Where Ag has a partly filled d or f shell, its levels are less sure, since r²SCAN misplaces such a shell.", "The remaining notes are on the crystal's structure and ground state.", "r²SCAN+rVV10 puts Cu's and Ag's filled d levels too high, so such a compound's gap is typically 0.6 to 1.1 eV too narrow, and can close.", "With spin–orbit coupling a gap in r²SCAN+rVV10 is usually too narrow, so it needn't be nearer the real one than the gap without."], "caution": "Some of these results are doubtful; see the notes after them.", "values": {"host_band_gap_eV": 0.77, "stable_charges": [0], "transition_levels": [], "formation_energy_with_fermi_level_at_valence_band_top_eV": {"0": 0.81}, "formation_energy_with_fermi_level_in_mid_gap_eV": 0.81, "growth_for_these_energies": {"favours_the_defect": "most", "chemical_potentials_from_elements_at_0_K_eV": {"Ag": 0.0, "Cs": -2.39}, "in_equilibrium_with": ["solid HfTe₂ from the Materials Project", "solid CsAg₅Te₃ from the Materials Project"]}, "opposite_growth": {"chemical_potentials_from_elements_at_0_K_eV": {"Ag": -0.34, "Cs": -2.12}, "in_equilibrium_with": ["solid Cs₂HfTe₃ from Alexandria"], "adds_to_formation_energy_eV": 0.62}}, "structure": {"cell": {"a": 9.495, "b": 4.231, "c": 10.968, "beta": 113.51}, "sites": [["Cs", "2e", 0.2496, 0.25, 0.2774], ["Ag", "2e", 0.0723, 0.25, 0.6004], ["Hf", "2e", 0.6935, 0.25, 0.1632], ["Te", "2e", 0.1119, 0.25, 0.8663], ["Te", "2e", 0.5338, 0.25, 0.8705], ["Te", "2e", 0.7472, 0.25, 0.4348]], "relaxed_in": "r²SCAN+rVV10", "starting_structure": "a calculated one, made by putting other elements into a structure from the Materials Project or the Crystallography Open Database and relaxing it with the learned potential PET-OMat"}, "ground_state": {"method": "r²SCAN+rVV10", "program": "our DFT code", "energy_above_hull_meV_per_atom": 0, "magnetic_order": "none"}, "notes_on_the_results": {"notes": ["Charges from +2 to −2 were calculated, in a supercell of 48 atoms whose images lie 11.3 Å apart. There, at one mean-value k-point, away from Γ, VASP relaxed 15 defect structures with PBEsol, and then, with r²SCAN+rVV10, the best at each charge that the defect held. A relaxation stops, often at its first step in the second functional, once it is predicted to gain under 4 meV more in the first or 8 meV in the second, and that gain is counted. One that runs out of steps may have up to 50 meV left. The size correction (after Kumagai and Oba) uses a static permittivity of 8 to 24 by axis, from our DFT code's perturbation theory with r²SCAN. That functional gives this crystal a direct gap of only 0.49 eV, so the permittivity is a rough one, from a coarse k-mesh that avoids the points of high symmetry.", "Aligned by the mean electrostatic potential, HSE06's valence-band top lies 0.19 eV below r²SCAN+rVV10's, and its conduction-band bottom 0.15 eV above r²SCAN+rVV10's, whose gap is 0.43 eV with the supercell's settings. These values leave out spin–orbit coupling, which narrows the ground state's gap by 0.13 eV. Unless it is said below, a deep level stays put while those edges move, so its depth changes by that edge's shift.", "The defect is neutral at every Fermi level, with no level in the gap.", "At a charge of 0, it has 4 Te at 2.80 to 2.91 Å, 1 Hf at 3.18 Å and 1 Cs at 3.55 Å, where Cs had 8 Te at 3.74 to 4.34 Å, 2 Cs at 4.23 Å and 3 Ag at 4.35 to 4.49 Å (of which 1 Cs is now 6.47 Å away, 3 Ag are now 4.99 to 6.77 Å away and 5 Te are now 4.98 to 6.81 Å away), and lies 3.1 Å off the site.", "At a charge of 0 it has moved so far that it is really an interstitial beside a vacancy. An electron that might trap itself beside it wasn't sought. Only the nearest neighbours are listed, so longer bonds may be left out."], "on_the_method": {"known_error": "This sort of defect wasn't checked systematically, but donors' levels deeper than 0.1 eV were 0.4 eV from measured ones on average, and anion vacancies' 0.6 eV; formation energies were 0.5 eV off for Schottky and Frenkel pairs, nearly all in halides, and a like calculation of neutral oxygen vacancies was 0.8 eV off."}}, "run_times": {"this_property": ["Our DFT code, r²SCAN single point (12 atoms, 24 k-points): 13 s on 4 vCPUs (Intel Xeon).", "Our DFT code, r²SCAN single point (12 atoms, 120 k-points): 12 s on 16 vCPUs (Intel Xeon).", "Our DFT code, r²SCAN single point with band energies (12 atoms, 60 k-points, bands at 118 k-points): 37 s on 16 vCPUs (Intel Xeon).", "Our DFT code, r²SCAN single point with band energies, 2 runs (12 atoms): 26 s (48 k-points, bands at 4 k-points) and 41 s (60 k-points, bands at 21 k-points) on 4 vCPUs (Intel Xeon).", "Our DFT code, HSE06 single point, 2 runs (12 atoms, 48 k-points): 2.1 to 2.3 min each on 32 vCPUs (Intel Xeon).", "Our DFT code, r²SCAN DFPT permittivity and Born charges with their ground state (12 atoms, 30 k-points): 3.0 min on 16 vCPUs (AMD EPYC).", "Our DFT code, r²SCAN DFPT Γ-point phonons with their ground state (12 atoms, 30 k-points): 29 min on 16 vCPUs (Intel Xeon).", "pydefect, finite-size charge corrections, 12 runs: 2 s each on 4 vCPUs (Intel Xeon), summing to 24 s.", "Its runs, timed or not, include those on the perfect crystal, and any on an element, but not those behind its hull of competing phases."]}}